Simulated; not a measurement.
{"formula": "AlNbVO6", "space_group": "P4_2nm", "property": "effective masses", "method": {"name": "r²SCAN+U without spin–orbit coupling or phonons, as the bare bands' conductivity masses, averaged over each edge's carriers at 300 K", "program": "The DFT code and BoltzTraP2 26.3.1"}, "notes": ["A carrier's mass is the harmonic mean over directions.", "The distance to the next band is the least at one k-point, among the states within 0.1 eV of the edge.", "The moments are held in their order, which a real crystal may have lost at 300 K. Another order, even of nearly the same energy, can halve or double a heavy mass.", "These masses can depend strongly on the U, and with the same U two codes differed by a quarter in one of our tests. Real carriers in such a crystal may hop as small polarons, which are left out.", "Coordinates of k are in the reciprocal axes of the conventional cell.", "The remaining notes are on the crystal's structure and ground state.", "r²SCAN+U can choose the wrong magnetic order, or give one to a crystal that really has none.", "A U can give moments to a compound with one d electron that really has none, as it does the metal SrVO₃, and VO₂, whose ions really pair."], "caution": "Some of these results are doubtful; see the notes after them.", "structure": {"cell": {"a": 4.53, "c": 8.875}, "sites": [["Al", "2a", 0, 0, 0], ["Nb", "2a", 0, 0, 0.3392], ["V", "2a", 0, 0, 0.6703], ["O", "4c", 0.1903, 0.1903, 0.8354], ["O", "4c", 0.2026, 0.2026, 0.1603], ["O", "4c", 0.2044, 0.2044, 0.4982]], "relaxed_in": "r²SCAN+U (U = 1 eV on V)", "starting_structure": "a calculated one from the Alexandria database"}, "values": {"electron_mass_mₑ": 8.9, "electron_masses_by_direction_mₑ": {"in the ab plane": 7.0, "along c": 19}, "electron_density_of_states_mass_mₑ": 15, "effective_density_of_conduction_states_at_300_K_per_cm3": 1.5e+21, "conduction_bottom_at": "near k = (0.26, 0.26, 0)", "distance_to_the_next_conduction_band_of_its_spin_eV": 0.06, "hole_mass_mₑ": 6.3, "hole_masses_by_direction_mₑ": {"in the ab plane": 6.8, "along c": 5.5}, "hole_density_of_states_mass_mₑ": 11, "effective_density_of_valence_states_at_300_K_per_cm3": 9.2e+20, "valence_top_at": "R", "distance_to_the_next_valence_band_of_its_spin_eV": 0.5}, "ground_state": {"method": "r²SCAN+U", "program": "dft", "energy_above_hull_meV_per_atom": 36, "magnetic_order": "antiferromagnetic"}, "notes_on_the_results": {"notes": ["The conduction band comes within 0.02 eV of its bottom at a point near k = (0.27, 0.27, 0) too.", "HSE06 puts the conduction bottom near k = (0.2, 0.2, 0), so the electrons' masses may differ from these.", "HSE06 puts the valence top at Γ, so the holes' masses may differ from these.", "The gap of these bands, 1.50 eV, is well under HSE06's, 3.01, but HSE06 can overstate the gaps of such compounds, so either may be the nearer."], "on_the_method": {"known_error": "We have no test on magnets or on bands as narrow as its electrons' and holes', whose masses depend strongly on the functional and the U, and whose real carriers often hop as small polarons."}}, "run_times": {"this_property": ["r²SCAN+U single point with band energies, 5 runs (18 atoms, 192 k-points, spin-polarised): from 16 s (bands at 1 k-point) to 64 s (bands at 320 k-points) on 16 vCPUs (AMD EPYC), summing to 3.5 min.", "BoltzTraP2, band interpolation and Boltzmann transport (18 atoms, 8 bands, 309 irreducible k-points): 8 s on 4 vCPUs (AMD EPYC).", "Together these used 57 vCPU-minutes."]}}